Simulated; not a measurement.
{"formula": "BaNd2Ti3O10", "space_group": "Cmcm", "property": "elastic stiffness", "method": {"name": "r²SCAN, from the stresses under strains of about 1% with the atoms relaxed, at 0 K", "program": "our DFT code", "known_error": "In our tests of r²SCAN on semiconductors and insulators without moments, the bulk modulus was typically 6% from the measured one (167 crystals), and the shear modulus 4%, mostly too high (57)."}, "notes": ["The constants are the independent ones, in Voigt's notation, with x along a and y in the plane of a and b.", "The first three moduli are a polycrystal's, as Hill's means of Reuss's and Voigt's bounds, and they give the sound speeds and the Debye temperature. The hydrostatic bulk modulus is a single crystal's, in the limit of zero pressure. The minimum conductivity is Cahill's estimate of what vibrations alone would carry in the same solid fully disordered, at high temperature, and isn't the crystal's.", "An elastically stable crystal can still have unstable vibrations.", "With 4f held in the core, any softening from those electrons' order or their response to a strain is left out. In our tests on 19 such crystals of trivalent lanthanides, eight of them elements, the bulk modulus was typically 4% from the measured one.", "The remaining notes are on the crystal's structure and ground state.", "A real form can lie above another if it is made at high pressure or temperature. DFT can also misrank two forms, as r²SCAN puts rutile above anatase, and hcp Co above bcc.", "Nd is calculated as trivalent, with its 4f electrons held in the core, so their moment and levels are left out. Its PAW file is pslibrary's, regenerated with an added f projector that was set by agreement with VASP.", "The gap in r²SCAN is usually too narrow, but the 4f levels that are left out, above all Pr's and Tb's, can really lie inside a wide gap, and make the real one narrower still."], "caution": "The crystal's structure or ground state is in some doubt; see the notes after the results.", "structure": {"cell": {"a": 3.897, "b": 28.194, "c": 7.634}, "sites": [["Ba", "4c", 0, 0.2575, 0.25], ["Nd", "4c", 0, 0.4272, 0.25], ["Nd", "4c", 0, 0.5802, 0.25], ["Ti", "4a", 0, 0, 0], ["Ti", "8f", 0, 0.1463, 0.5052], ["O", "4b", 0, 0.5, 0], ["O", "4c", 0, 0.1464, 0.25], ["O", "4c", 0, 0.877, 0.25], ["O", "4c", 0, 0.9836, 0.25], ["O", "8f", 0, 0.0667, 0.0515], ["O", "8f", 0, 0.2074, 0.546], ["O", "8f", 0, 0.3688, 0.0076]], "relaxed_in": "r²SCAN", "starting_structure": "a calculated one from the Materials Project"}, "values": {"bulk_modulus_GPa": 144, "shear_modulus_GPa": 70.4, "young_modulus_GPa": 182, "poisson_ratio": 0.29, "elastically_stable": true, "elastic_constants_GPa": {"C11": 288, "C12": 108, "C13": 94.9, "C22": 160, "C23": 95.5, "C33": 306, "C44": 74.6, "C55": 97.7, "C66": 48.9}, "density_g_per_cm3": 5.78, "hydrostatic_bulk_modulus_GPa": 138, "bulk_modulus_bounds_GPa": [138, 150], "shear_modulus_bounds_GPa": [66.1, 74.6], "universal_anisotropy_index": 0.73, "bulk_over_shear_modulus": 2.04, "young_moduli_along_x_y_z_GPa": [211, 107, 245], "linear_compressibilities_along_x_y_z_per_TPa": [1.31, 4.49, 1.46], "longitudinal_sound_speed_km_per_s": 6.42, "transverse_sound_speed_km_per_s": 3.49, "mean_sound_speed_km_per_s": 3.89, "debye_temperature_K": 492, "minimum_lattice_thermal_conductivity_W_per_m_K": 1.3}, "ground_state": {"method": "r²SCAN", "program": "our DFT code", "energy_above_hull_meV_per_atom": 9, "magnetic_order_without_4f_moments": "none"}, "notes_on_the_results": {"notes": ["The remaining notes are on the crystal's structure and ground state.", "Another structure of this formula, one from the Materials Project in space group P2_1/m, lies 9 meV per atom below the crystal."]}, "run_times": {"this_property": ["Our DFT code, r²SCAN relaxation in a fixed cell for the elastic constants, 7 runs (32 atoms, 60 k-points): from 24 s (4 steps) to 48 s (6 steps) on 16 vCPUs (AMD EPYC), summing to 3.9 min."]}}